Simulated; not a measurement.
{"property": "capture of carriers at a defect's level", "host": "Hf₀.₅Zr₀.₅O₂ in hafnia's polar orthorhombic form, with Hf and Zr in alternate (001) planes", "formula": "HfZrO4", "space_group": "Pc", "defect": "Si on a site of Hf next to a vacancy of O", "symbol": "Si_Hf–v_O", "level": "(0/-1)", "lies_on": "site 2 of O's 4 kinds (2 Hf and 1 Zr at a mean 2.11 Å in the crystal)", "method": "Every value is calculated by DFT, and not measured, in our plane-wave PAW DFT code. Each is under its method's name: the screened hybrid HSE06; DD-r²SCAN, which is r²SCAN with a share of 1/ε∞ = 0.205 of unscreened exact exchange; the middle-range hybrid HISS; or plain r²SCAN, whose gap is too narrow. The cell has 144 sites, on r²SCAN's lattice, with one mean-value k-point and smooth cutoffs centred on 510 eV (HSE06 and HISS) and 540 eV (DD-r²SCAN and r²SCAN). Each charge's start came from a search of many sites, shapes and spins in r²SCAN and HSE06, on an earlier build. HSE06 relaxed those starts. To find two states that a downhill path joins, one charge's structure is then given the other charge and relaxed. Each method relaxed both states at those spins, and followed each along the line through the minima, with closed shells kept unpolarised. Lower electronic states were searched for at both minima's structures, and not at the other points. The points take a looser SCF tolerance than the default, which moved a test's energy by under 0.2 meV. Where the carrier leaves its orbital on the defect, the difference of the two curves is extended as a straight line. Levels have Kumagai and Oba's correction (Phys. Rev. B 89, 195205), and count from that method's own band edges. The ions beyond the cell are added, as a second vibration that a point charge displaces, to the relaxation energies, Huang–Rhys factors, light, barriers and cross-sections. Cross-sections follow Alkauskas, Yan and Van de Walle (Phys. Rev. B 90, 075202), on each method's anharmonic curves. All take HSE06's electron–phonon coupling with the bands within 26 meV of the edge, uncorrected for the cell's charge, and a point charge's Sommerfeld factor at HSE06's harmonic mean mass. That analysis is by our own code. There is no spin–orbit coupling, dispersion term, vibrational entropy or narrowing of the gap by vibrations.", "lab_check": {"result": "This kind missed most of the marks that were set before it was compared with measurements. Only its levels passed. The figures are HSE06's, mostly for Si, Ge and GaN, and no gate oxide or silicon nitride was checked.", "levels": "Passed in HSE06 and DD-r²SCAN, and missed in the other two. 55 of 57 were found, and missed by 0.13 eV on average (10% of the gap), and by up to 0.67. DD-r²SCAN's missed by 0.13, HISS's by 0.18 and r²SCAN's by 0.28. Differences within a host missed by 0.14 eV, which is 90% of their mean size, though those over 0.2 eV had the right sign in 93% of pairs. The only three in oxides (Ga₂O₃ and ZnO) were all about 0.4 eV too shallow (34 to 71% of their depth). HSE06's gaps of GaN and AlN are 8% too narrow, and the other hybrids' 5 to 16% too wide. Oxides' gaps may be further off.", "relaxation_energies": "Missed. 20 were too large by 0.17 eV on average (53% of the measured mean), as an offset and not a factor, and the other hybrids' were larger still. In GaN about 0.07 eV of that comes from how the measured ones are defined. Changes within a host were good to 28%, and those over 0.1 eV had the right sign in 96% of pairs. Ten phonon energies were 37% too low, largely as they leave out the ions beyond the cell.", "light": "Missed. All 16 energies were too low, by 0.45 eV on average (17%; DD-r²SCAN's missed by 12% and HISS's by 11%) and by up to 1.3 in ZnO, though changes over 0.2 eV within a host all had the right sign. Ten widths in GaN were within 11% on average, but their order was unreliable.", "cross_sections": "Missed badly. 30 of 44 got a value. The 16 that release under three times their relaxation energy were off by a median factor of 10, and by up to 10⁵. The other 14 were off by a median factor of about 6,000, and by up to 10¹⁰ or more, nearly all too low, as were all 7 at attractive centres.", "barriers": "Missed. The cross-sections' own had a value for only 11, which missed by 0.02 eV on average, or as much as their size. Of the 16 classical barriers on the curves, 8 were under 0.1 eV, and the rest were 0.12 to 2.3 eV. So a high barrier or a small cross-section here doesn't show that the real capture is slow."}, "known_error": "A random sample, of 69 levels of 25 defects, was repeated in HSE06 in a cell about twice as large, at one k-point. In gaps over 2 eV the levels moved by 0.3% of the gap on average, the relaxation energies by 1.5% of their mean and the barriers by 5% of theirs. In narrower gaps those were 1.3%, 7% and 27%, the last mostly in a few cases. Cross-sections typically moved under twofold, but at worst by over 10⁵ (in Ge). By the later, fuller set of those repeats, about one in nine distances between the minima, and one in seven Huang–Rhys factors, moved by 10% or more. Searching 26 crossings in all coordinates changed their barriers by about 20% of their mean, and lowered 5 by over 0.1 eV. In a small cell, VASP's HSE06 repeated 172 sums of the two relaxation energies to 0.3% of their mean in the wider gaps, and to 0.5% in the narrower. In one more it ended in another electronic state, and was 55% higher. A barrier that rests on an extended curve is rough. Searching 61 defects again, with three times the random moves, found a lower state at 7 of their 183 stable charges (4%).", "definitions": "Q is the mass-weighted distance along the straight line from the higher charge's minimum (x = 0) to the lower's (x = 1). A charge's relaxation energy is its energy at the other's structure above its own minimum. Its phonon energy is from the cell's curvature along Q about that minimum, and its Huang–Rhys factor counts the phonons in its relaxation. A barrier on the curves is the least classical energy at which the two states meet, with the carrier at its band's edge. Tunnelling or a crossing off the line can make a real activation energy far lower, and a repulsive centre's field adds to it. Marcus's is (released − λ)²/4λ, for the mean relaxation energy λ, where the two are within twofold. A capture is inverted if it releases more than the final charge's relaxation energy. Light's energies are vertical ones, between the level and that band's edge. They're given where they lie in the gap and both charges keep the carrier on the defect, and don't show that it glows. A width is at half height, for a Gaussian. It takes one vibration along the line for all those in the cell, and so is narrower than they would give wherever soft and stiff ones both take part. A cross-section is for direct capture by many phonons alone, into one final structure, and is the coefficient over √(3kT/m), with the density-of-states mass. It leaves out capture through excited or hydrogen-like states, other vibrations, Auger capture and light, so a real one can be far larger. The carrier is taken to be in its band, though many oxides trap holes by themselves. A host's atom between the sites, with an empty site beside it, has sometimes just swung aside by about 1 Å, with its bonds whole. A small v is a vacancy.", "notes_with_values_in_HSE06_unless_they_name_another_method": ["In this host HSE06 traps a hole with no defect, about 0.35 eV from its band's edge. So a defect binds one only by as much as its level is deeper than that.", "Some of these results are doubtful; see the notes after them."], "band_gap_eV": {"HSE06": 5.62, "DD-r²SCAN": 6.33, "HISS": 6.49, "r²SCAN": 4.47}, "level_above_valence_band_eV": {"HSE06": 4.64, "DD-r²SCAN": 4.98, "HISS": 5.32, "r²SCAN": 3.76}, "distance_between_the_minima_u½Å": {"HSE06": 4.56, "DD-r²SCAN": 4.63, "HISS": 4.63, "r²SCAN": 4.51}, "longest_move_of_an_atom_Å": {"HSE06": 0.62, "DD-r²SCAN": 0.62, "HISS": 0.62, "r²SCAN": 0.62}, "part_of_each_relaxation_energy_from_ions_beyond_the_cell_eV": 0.29, "states": [{"charge": 0, "net_spin_μB": 0, "structure_in_HSE06": "One Si lies 0.55 Å from a 7-fold site of Hf, with 3 O at 1.73 to 1.88 Å. A 3-fold site of O is empty, 2.07 Å from the Si.", "relaxation_energy_eV": {"HSE06": 1.06, "DD-r²SCAN": 1.07, "HISS": 1.13, "r²SCAN": 0.97}, "phonon_energy_meV": {"HSE06": 42, "DD-r²SCAN": 43, "HISS": 44, "r²SCAN": 40}, "Huang_Rhys_factor": {"HSE06": 22.0, "DD-r²SCAN": 22.0, "HISS": 22.0, "r²SCAN": 20.0}}, {"charge": -1, "net_spin_μB": 1, "structure_in_HSE06": "One Si lies 0.87 Å from a 7-fold site of Hf, with 2 O at 1.72 to 1.73 Å. A 3-fold site of O is empty, 1.48 Å from the Si.", "relaxation_is_a_rough_one_from_an_extended_curve_in": "r²SCAN", "relaxation_energy_eV": {"HSE06": 1.02, "DD-r²SCAN": 1.12, "HISS": 1.16, "r²SCAN": 0.97}, "phonon_energy_meV": {"HSE06": 26, "DD-r²SCAN": 28, "HISS": 28, "r²SCAN": 26}, "Huang_Rhys_factor": {"HSE06": 31.0, "DD-r²SCAN": 34.0, "HISS": 35.0, "r²SCAN": 30.0}}], "electron_capture": {"reaction": "Si_Hf–v_O(0) + e⁻ → Si_Hf–v_O(-1)", "centre": "neutral", "energy_released_eV": {"HSE06": 0.97, "DD-r²SCAN": 1.35, "HISS": 1.17, "r²SCAN": 0.71}, "barrier_rests_on_an_extended_curve_in": "DD-r²SCAN and r²SCAN", "barrier_on_the_curves_eV": {"HSE06": 0.0, "DD-r²SCAN": 0.03, "HISS": 0.0, "r²SCAN": 0.04}, "Marcus's_barrier_eV": {"HSE06": 0.0, "DD-r²SCAN": 0.01, "HISS": 0.0, "r²SCAN": 0.02}, "emitted_light_eV": {"DD-r²SCAN": 0.23}, "absorbed_light_that_frees_the_carrier_eV": {"HSE06": 2.03, "DD-r²SCAN": 2.42, "HISS": 2.3, "r²SCAN": 1.68}, "doubts_on_the_cross_section": "A value over 2.4e-14 cm² passes what s-wave scattering allows at 300 K, so it only shows that the capture is very fast.", "direct_multiphonon_cross_section_at_300_K_cm²": {"HSE06": 1.4e-13, "DD-r²SCAN": 5.6e-14, "HISS": 1.3e-13, "r²SCAN": 4.6e-14}, "its_range_among_the_hybrids_in_decades": 0.4, "in_HSE06": {"coupling_eV_per_u½Å": 0.041, "coupling_taken_at": "Si_Hf–v_O(-1)", "Sommerfeld_factor_at_300_K": 1.0, "coefficient_at_300_K_cm³_per_s": 1.2e-06, "cross_section_cm²": {"150 K": 2.1e-13, "450 K": 9.9e-14}, "its_activation_energy_near_300_K_eV": -0.02}}, "hole_capture": {"reaction": "Si_Hf–v_O(-1) + h⁺ → Si_Hf–v_O(0)", "centre": "attractive", "energy_released_eV": {"HSE06": 4.64, "DD-r²SCAN": 4.98, "HISS": 5.32, "r²SCAN": 3.76}, "barrier_rests_on_an_extended_curve_in": "HSE06, DD-r²SCAN, HISS and r²SCAN", "barrier_on_the_curves_eV": {"HSE06": "over 2.5", "DD-r²SCAN": "over 2.5", "HISS": "over 2.5", "r²SCAN": "over 2.5"}, "Marcus's_barrier_eV": {"HSE06": "over 2.5", "DD-r²SCAN": "over 2.5", "HISS": "over 2.5", "r²SCAN": 2.0}, "emitted_light_eV": {"HSE06": 3.59, "DD-r²SCAN": 3.91, "HISS": 4.2, "r²SCAN": 2.79}, "its_width_at_0_K_eV": {"HSE06": 0.41, "DD-r²SCAN": 0.41, "HISS": 0.41, "r²SCAN": 0.41}, "absorbed_light_that_frees_the_carrier_eV": {"DD-r²SCAN": 6.11, "HISS": 6.48}, "doubts_on_the_cross_section": "In HSE06 the capture releases over three times its relaxation energy, where one vibration gives far too little, and other routes usually take over. An attractive centre often captures much faster through its hydrogen-like states.", "direct_multiphonon_cross_section_at_300_K_cm²": {"HSE06": "under 1e-24", "DD-r²SCAN": "under 1e-24", "HISS": "under 1e-24", "r²SCAN": "under 1e-24"}, "in_HSE06": {"coupling_eV_per_u½Å": 0.0016, "coupling_taken_at": "Si_Hf–v_O(0)", "Sommerfeld_factor_at_300_K": 9.0}}, "agreement_between_methods": {"the_level_lies": {"in the gap's upper half": "HSE06, DD-r²SCAN, HISS and r²SCAN"}, "the_lower_barrier_on_the_curves_is": {"the electron's": "HSE06, DD-r²SCAN, HISS and r²SCAN"}, "the_electron's_capture_is": {"not inverted": "HSE06 and r²SCAN", "inverted": "DD-r²SCAN and HISS"}, "the_hole's_capture_is": {"inverted": "HSE06, DD-r²SCAN, HISS and r²SCAN"}, "range_of_λ_among_the_hybrids_as_percent_of_its_mean": 9}, "atoms_in_HSE06": {"orbital_that_takes_the_carrier": "By Löwdin's projections at x = 0.5 and one k-point, which can make like atoms differ, it has 36% on Si1 (mostly p), 12% on Zr1 (mostly d), 11% on Hf1 (mostly d) and 10% on Zr3 (mostly d), and 4% on the half of the atoms that is furthest from the defect.", "bonds_and_near_distances_that_change_most_Å_from_0_to_-1": ["O3–Si1 1.882 → 2.925", "Hf1–Si1 3.895 → 3.299", "Zr1–Si1 3.812 → 3.295", "Zr4–O3 2.417 → 2.168", "O3–Hf2 2.186 → 2.063", "O3–Zr2 2.175 → 2.065", "Zr1–Hf1 3.724 → 3.628", "Zr5–O4 2.257 → 2.185", "O8–Zr6 2.317 → 2.253"], "shortest_distances_between_a_vacancy's_neighbours_Å": ["Zr–Si 3.81 → 3.30 (3.72 in the perfect crystal)", "Hf–Si 3.89 → 3.30 (3.77 in the perfect crystal)", "Zr–Hf 3.72 → 3.63 (3.43 in the perfect crystal)"], "columns": "atom | place at x = 0, in Å from the defect's middle | move to x = 1, in Å | moments at x = 0 and 1, in μB | Bader charges likewise", "nearest_atoms": ["Si1 | 0.61 0.67 0.49 | -0.28 -0.52 -0.20 | 0.00 0.43 | 1.83 1.27", "O1 | 0.85 -0.08 2.03 | -0.06 0.06 -0.10 | 0.00 0.04 | -1.52 -1.56", "O2 | 2.03 0.06 -0.34 | -0.15 -0.13 -0.10 | 0.00 0.04 | -1.54 -1.56", "O3 | 1.46 2.13 1.33 | 0.13 0.34 0.25 | 0.00 0.01 | -1.48 -1.33", "O4 | -1.29 -2.75 -1.01 | 0.00 -0.12 -0.02 | 0.00 0.02 | -1.42 -1.42", "Hf1 | -2.48 -1.69 0.34 | 0.08 0.00 -0.03 | 0.00 0.08 | 2.73 2.67", "Zr1 | 0.00 -1.70 -2.43 | 0.00 -0.02 0.03 | 0.00 0.04 | 2.69 2.66", "O5 | -1.22 2.05 1.54 | -0.02 0.01 0.01 | 0.00 0.03 | -1.33 -1.33", "O6 | -3.17 0.00 -0.49 | 0.01 0.00 0.01 | 0.00 0.00 | -1.39 -1.39", "O7 | 1.50 2.54 -1.18 | 0.01 0.01 0.02 | 0.00 0.01 | -1.35 -1.35", "O8 | 1.31 -2.60 -1.04 | 0.02 -0.08 -0.02 | 0.00 0.01 | -1.40 -1.40", "Zr2 | 2.61 0.99 2.78 | -0.06 0.07 -0.04 | 0.00 0.02 | 2.74 2.73", "Zr3 | -0.09 -1.73 2.81 | 0.00 0.00 -0.05 | 0.00 0.10 | 2.75 2.69", "Hf2 | 2.89 3.32 0.19 | -0.02 0.01 0.03 | 0.00 0.01 | 2.78 2.77", "Zr4 | -0.12 3.33 2.71 | 0.05 -0.01 -0.02 | 0.00 0.01 | 2.73 2.73", "Zr5 | -2.68 -4.02 -2.27 | -0.01 0.00 -0.01 | 0.00 0.01 | 2.74 2.74", "Zr6 | 2.59 -4.05 -2.33 | 0.00 0.00 0.00 | 0.00 0.00 | 2.74 2.73"]}, "curves_in_HSE06": {"columns": "x | Q in u½Å | the cell's energy in eV above its own minimum, of Si_Hf–v_O(0) | of Si_Hf–v_O(-1). Brackets mark a point that the curve leaves out, as one charge's electrons are changing their state there or before it, and a dash one that wasn't obtained.", "points": ["-0.47 | -2.14 | 2.700 | –", "-0.39 | -1.77 | 1.462 | –", "-0.29 | -1.30 | 0.606 | –", "-0.26 | -1.19 | 0.474 | (1.412)", "0.00 | 0.00 | 0.000 | 0.735", "0.17 | 0.76 | 0.070 | 0.596", "0.33 | 1.52 | 0.197 | 0.468", "0.50 | 2.28 | 0.326 | 0.315", "0.67 | 3.04 | 0.449 | 0.162", "0.83 | 3.80 | 0.586 | 0.045", "1.00 | 4.56 | 0.769 | 0.000", "1.30 | 5.94 | 1.334 | 0.177", "1.55 | 7.06 | 2.105 | 0.621", "1.80 | 8.22 | 3.279 | 1.417", "2.06 | 9.41 | (4.899) | 2.618"]}, "host_crystal": {"primitive_cell_Å": ["0.0000 5.0511 0.0000", "-0.0077 0.0000 5.0781", "5.2654 0.0000 -0.0080"], "supercell_matrix": [[-2, 1, -1], [1, -2, -1], [-1, -2, 1]], "nearest_image_Å": 12.5, "means_over_directions_in_r²SCAN": {"optical_permittivity": 4.88, "static_permittivity": 23.6, "mean_longitudinal_optical_phonon_meV": 83}, "masses_of_one_band_and_valley_in_HSE06": {"electron": {"density_of_states": 1.8, "harmonic_mean": 1.8}, "hole": {"density_of_states": 2.5, "harmonic_mean": 1.7}}}, "notes_on_the_results": {"notes_with_values_in_HSE06_unless_they_name_another_method": ["This Si_Hf–v_O(0) lies 0.13 eV above the lowest that was found at that charge, and so is metastable. The level between the two charges' lowest states is at 4.78 eV from the valence band's edge.", "In HSE06, DD-r²SCAN, HISS and r²SCAN an atom moves by over 0.6 Å, so one straight vibration describes the change only roughly."]}, "run_times": ["HSE06 relaxation and search for lower electronic states in our DFT code, 4 runs (143 atoms): 30 to 42 s each on one H100.", "HSE06 in our DFT code: both charges' relaxations, the points of both curves, and the searches for lower electronic states (143 atoms): 227 s on one H100.", "HSE06 relaxation of the perfect supercell, and band edges in the primitive cell, in our DFT code (144 atoms): 24 s on one H200.", "HSE06 electron–phonon couplings with the band edges in our DFT code (143 atoms): 161 s on one H100.", "DD-r²SCAN in our DFT code: both charges' relaxations, the points of both curves, and the searches for lower electronic states (143 atoms): 267 s on one H100.", "DD-r²SCAN relaxation of the perfect supercell, and band edges in the primitive cell, in our DFT code (144 atoms): 24 s on one H200.", "HISS in our DFT code: both charges' relaxations, the points of both curves, and the searches for lower electronic states (143 atoms): 356 s on one H100.", "HISS relaxation of the perfect supercell, and band edges in the primitive cell, in our DFT code (144 atoms): 34 s on one H200.", "r²SCAN in our DFT code: both charges' relaxations, the points of both curves, and the searches for lower electronic states (143 atoms): 1,290 s on 32 vCPUs (AMD EPYC 9755).", "r²SCAN relaxation of the perfect supercell, and band edges in the primitive cell, in our DFT code (144 atoms): 17 s on 32 vCPUs (AMD EPYC)."]}